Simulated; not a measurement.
{"formula": "Th4SeS3", "space_group": "Cmmm", "property": "band gap", "method": {"name": "HSE06, without phonons or spin–orbit coupling", "program": "dft", "known_error": "In our tests HSE06 closed several narrow gaps, of up to 0.3 eV, and an optical one of 0.75 eV. A zero can also be false where the real crystal has a lower symmetry."}, "notes": ["The calculation keeps the crystal's symmetry, so it could miss a gap that needs orbitals or charges to order, or atoms to pair."], "values": {"band_gap_eV": 0.0, "band_gap_with_spin_orbit_eV": null}, "structure": {"cell": {"a": 8.199, "b": 11.559, "c": 4.075}, "sites": [["Th", "4g", 0.2393, 0, 0], ["Th", "4j", 0, 0.2447, 0.5], ["Se", "2c", 0.5, 0, 0.5], ["S", "2d", 0, 0, 0.5], ["S", "4e", 0.25, 0.25, 0]], "relaxed_in": "r²SCAN", "starting_structure": "a calculated one from the Alexandria database"}, "ground_state": {"method": "r²SCAN", "program": "dft", "energy_above_hull_meV_per_atom": 5, "band_gap_eV": 0.0, "band_gap_with_spin_orbit_eV": 0.0, "magnetic_order": "none"}, "notes_on_the_results": {"notes": ["HSE06 with spin–orbit coupling wasn't run, since so plain a metal would have no gap with it either."]}, "run_times": {"this_property": ["HSE06 single point with band energies (8 atoms, 105 k-points, bands at 13 k-points): 46 s on 16 vCPUs (Intel Xeon)."]}}